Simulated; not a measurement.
{"title": "HCl splitting its H–Cl bond, from starts over TiCl and O, on bare anatase TiO₂(001) (after 1 HCl)", "sort": "a cation's further halogenation", "process": "chemical etching, by neutral molecules or atoms in a vacuum, with no ions, light or solvent", "equation": "*TiCl + HCl(g) → *TiCl–Cl + H (on 1 O)", "notation": "A star marks an atom that is bound to the rest of the solid, a dot a dangling bond, and (g) one molecule or atom in the gas. A cation is written with every halogen that touches it, shared ones included, and without its other anions, so that isn't its valence.", "surface": "bare anatase TiO₂(001). The surface had already been through *Ti + *O + HCl(g) → *Ti–Cl + *O–H. Each earlier step gave the lowest such product that a search found, whatever its barrier.", "molecules": ["HCl, hydrogen chloride"], "series": [{"series": "A molecule parts over two of the surface's atoms (the etchant: HCl; the proton's relay: none; the earlier steps: 1 × HCl on one cation; the atoms to which its halves are drawn: a cation and O)", "what_changes": "the surface and its site", "here": "bare anatase TiO₂(001); Ti and O"}, {"series": "A molecule parts over two of the surface's atoms (the etchant: HCl; the proton's relay: none; the surface: bare anatase TiO₂(001); the atoms to which its halves are drawn: Ti and O; the earlier steps' gas: HCl)", "what_changes": "the number of earlier steps on that atom", "here": "1"}, {"series": "A molecule parts over two of the surface's atoms (the etchant: HX; the proton's relay: none; the surface: bare anatase TiO₂(001); the earlier steps: 1 × HX on one Ti; the atoms to which its halves are drawn: Ti and O)", "what_changes": "the halogen X", "here": "Cl"}], "method": {"slab": "The slab was cut from the bulk crystal, with 4 trilayers, of which the lowest 2 are held. Its back is bare and relaxed. For this record DFT relaxed all but the 54 held atoms of the slab's 110 (Ti₃₆HO₇₂Cl), in a periodic cell of 11.33 by 11.33 Å at 90° (1.28 nm²) that is 25 Å high.", "dft": "Plane-wave PAW DFT in our DFT code, with a cutoff of 540 eV (around which the plane waves fade out), a 2×2 mesh of k-points shifted from Γ by 0.5 and 0.5 of a step, Gaussian smearing of 0.01 eV and a dipole correction. Each gas is one molecule in a box, at the same cutoff. Structures were converged on r²SCAN+rVV10's own forces, to 0.03 eV/Å unless a doubt says otherwise, by our optimiser, in which a learned potential only chooses the next point. Each energy is then a single point with a search for lower electronic states, magnetic ones included. The values in HSE06-D3(BJ), rev-vdW-DF2, RPBE and ωB97M-V are such single points on r²SCAN+rVV10's structures, and not those methods' own minima or saddles. RPBE has no dispersion term, so can put a state that dispersion binds, as it does a large adsorbed molecule, far too high. VASP 6.6.1 repeated r²SCAN+rVV10's single points, with its own PAW datasets and a cutoff of 600 eV.", "search": "Paths were searched with the potential PET-MAD (PET-MAD-S 1.6, learned from r²SCAN without spin), with D3(BJ) added. From 6 choices of reacting atoms it relaxed 112 poses with the bonds half made, tried to climb from 16 of them to saddles, and drove the bonds from 10 other starts, and found 12 paths, repeats included. The choices were of these sorts: over two bonded atoms; over two atoms that aren't bonded. One of the lowest paths was then tried in DFT. Each saddle has a negative curvature in DFT, and was followed down on both sides. A lower path, or another reaction altogether, may exist. Any barrier between the gas and the path's start wasn't searched for in DFT. Beside those counts, a second search from 40 new starts, with another learned potential, offered DFT no further path. DFT also relaxed an adsorbed form that was built from a like step's. That gave the adsorbed complex.", "zero_point_terms": "They are harmonic, from the vibrations of 9 atoms at and around the reacting bonds, with all the others held.", "warnings": "The optimiser's points go through the program's interface for dynamics, which can warn of a trajectory's energy whenever the search jumps to an unrelated structure. A real change of electronic state at a given structure shows against its single point, and is then listed as a doubt."}, "known_errors": ["This sort of step hasn't been checked against measurements. Where 17 saddles from the same search were set against experiments, mostly for small molecules on silicon and metals, r²SCAN+rVV10's energy from the gas was off by 0.38 eV on average (70% of their mean size), and too low in 16.", "In a random 44 steps with a whole barrier, a harder search from another seed moved that by a mean 0.04 eV (3%), and lowered no highest saddle by over 0.05 eV, but in two it found only a barrier 0.3 or 0.5 eV (5 or 48%) higher. Of eight with a partial or stray path, it lowered one by 1.05 eV (75% of those barriers' mean). Of 11 with no barrier, it gave a saddle in one. ", "Energies are electronic ones, extrapolated to no smearing, with no zero-point, thermal or entropy terms and no spin–orbit coupling. They hold for this slab and coverage, and the slab's size wasn't varied for this case.", "A surface that earlier steps prepared may not be in its lowest form. "], "doubts": ["This slab is the plain cut, which leaves out any reconstruction of the real clean face. An adsorbate can open its strained Ti–O–Ti bridges.", "Some of these results are doubtful; see the notes after them."], "reacting_bonds": {"mechanism_searched": "The molecule's Cl goes to Ti. Its H is drawn towards O, but may end elsewhere.", "site_and_mechanism": "over two bonded atoms", "bonds_to_form": ["Ti91–Cl111"], "bonds_to_break": ["Cl111–H112"], "pairs_that_the_search_drew_together": ["O100–H112"], "bonds_free_to_break_or_stay": ["Ti91–O100"]}, "outcome": "One saddle was found on the path. The reacting atom loses a halogen on the way, so the path doesn't end in the named product.", "values": [{"quantity": "barrier, for a later part of the step, on a path to another product", "definition": "The energy of the saddle less that of the adsorbed complex. The path itself starts 0.32 eV above the latter, and no barrier between those two was calculated.", "eV": {"r²SCAN+rVV10": 0.53, "HSE06-D3(BJ)": 0.55, "rev-vdW-DF2": 0.52, "RPBE": 0.51, "ωB97M-V": 0.57, "r²SCAN+rVV10 in VASP": 0.53}, "agreement": "The slab's 4 methods with dispersion span 0.05 eV, or 9% of r²SCAN+rVV10's value.", "zero_point_term_to_add_eV": {"r²SCAN+rVV10": -0.05}}, {"quantity": "saddle's energy from the gas, for a later part of the step, on a path to another product", "definition": "The energy of the saddle less that of the reactants apart. It's negative where the saddle lies below the gas's level.", "eV": {"r²SCAN+rVV10": -0.01, "HSE06-D3(BJ)": 0.01, "rev-vdW-DF2": 0.09, "RPBE": 0.51, "ωB97M-V": 0.1, "r²SCAN+rVV10 in VASP": 0.0}, "agreement": "The slab's 4 methods with dispersion lie on both sides of zero, and span 0.11 eV.", "zero_point_term_to_add_eV": {"r²SCAN+rVV10": 0.0}}, {"quantity": "reverse barrier, for a part of the step, with further reactions", "definition": "The energy of the saddle less that of the path's end. It isn't that of the equation as written, since other bonds have changed too (in the path's end, Ti91–Cl109 parted).", "eV": {"r²SCAN+rVV10": 0.75, "HSE06-D3(BJ)": 0.78, "rev-vdW-DF2": 0.65, "RPBE": 0.58, "ωB97M-V": 0.81, "r²SCAN+rVV10 in VASP": 0.74}, "agreement": "The slab's 4 methods with dispersion span 0.16 eV, or 21% of r²SCAN+rVV10's value.", "zero_point_term_to_add_eV": {"r²SCAN+rVV10": -0.11}}, {"quantity": "adsorption energy", "definition": "The energy of the adsorbed complex less that of the reactants apart. It's negative where the gas binds, before it reacts. Only places near the reacting sites were searched.", "eV": {"r²SCAN+rVV10": -0.53, "HSE06-D3(BJ)": -0.54, "rev-vdW-DF2": -0.43, "RPBE": 0.01, "ωB97M-V": -0.47, "r²SCAN+rVV10 in VASP": -0.53}, "agreement": "The slab's 4 methods with dispersion agree on the sign, and span 0.11 eV, or 21% of r²SCAN+rVV10's value.", "zero_point_term_to_add_eV": {"r²SCAN+rVV10": 0.04}}, {"quantity": "reaction energy, with further reactions", "definition": "The energy of the path's end less that of the reactants apart. It's negative where the step releases energy. The product is the minimum in which this path ends, and may not be the lowest. It isn't that of the equation as written, since other bonds have changed too (in the path's end, Ti91–Cl109 parted).", "eV": {"r²SCAN+rVV10": -0.76, "HSE06-D3(BJ)": -0.78, "rev-vdW-DF2": -0.56, "RPBE": -0.07, "ωB97M-V": -0.71, "r²SCAN+rVV10 in VASP": -0.75}, "agreement": "The slab's 4 methods with dispersion agree on the sign, and span 0.22 eV, or 29% of r²SCAN+rVV10's value. RPBE, without dispersion, has the same sign as r²SCAN+rVV10.", "zero_point_term_to_add_eV": {"r²SCAN+rVV10": 0.1}}], "states": {"about": "All of these are r²SCAN+rVV10's, unless a key names another method. An atom's number is its place in the cell, and a bonded neighbour is any atom within about 1.3 times the sum of the covalent radii, which at a saddle can be a mere contact. Energies count from the surface before the step, with any arriving gas far away. An imaginary wavenumber is from DFT's curvature along a direction that the optimiser's model gave, so its size is a lower limit. Stiff vibrations are the harmonic ones above 1300 cm⁻¹, of the atoms around the reacting bonds alone. A slab's gap and edges are those of the whole thin slab at its k-points, surface states and underside included, so they aren't the material's own. Those points omit Γ, so they can overstate even the slab's gap, and serve only to compare states. Where a molecule has no bound empty level, its LUMO is a state of its box. The dipole is the whole cell's, and is positive where its positive end is on top.", "in_order": [{"state": "the surface before the step", "is": "a minimum", "lengths_Å": {"Ti91–O100": 1.74}, "bonded_neighbours_Å": {"Ti91": "O100 1.74, O88 1.92, O82 1.92, O73 2.04, Cl109 2.29", "O100": "Ti91 1.74, Ti93 1.86"}, "bader_charges_e": {"Ti91": 2.26, "O100": -1.06}, "gap_eV": {"r²SCAN+rVV10": 2.63, "HSE06-D3(BJ)": 3.78}, "band_edges_from_the_vacuum_eV": {"r²SCAN+rVV10": {"highest_filled": -7.4, "lowest_empty": -4.77}, "HSE06-D3(BJ)": {"highest_filled": -8.12, "lowest_empty": -4.34}}, "dipole_e_Å": -0.39, "angles_deg": {"Ti91–O100–Ti93": 143}}, {"state": "the arriving gas", "is": "a molecule of HCl", "lengths_Å": {"Cl111–H112": 1.28}, "stiff_vibrations_per_cm": [2974], "bonded_neighbours_Å": {"Cl111": "H112 1.28", "H112": "Cl111 1.28"}, "bader_charges_e": {"Cl111": -0.29, "H112": 0.29}, "homo_lumo_gap_eV": {"r²SCAN+rVV10": 7.77, "HSE06-D3(BJ)": 8.29}}, {"state": "the adsorbed complex", "is": "a minimum off the path, the lowest that was found with the gas whole, which may lie at another site", "energy_eV": -0.53, "lengths_Å": {"Cl111–H112": 1.33, "Cl111–Ti97": 2.71, "H112–Cl109": 2.02}, "stiff_vibrations_per_cm": [2263], "bonded_neighbours_Å": {"Ti97": "O106 1.74, O85 1.95, O79 1.96, O88 1.98, O107 2.27, Cl111 2.71", "Cl109": "Ti91 2.37", "Cl111": "H112 1.33, Ti97 2.71", "H112": "Cl111 1.33"}, "bader_charges_e": {"Ti97": 2.3, "Cl109": -0.62, "Cl111": -0.4, "H112": 0.38, "sum over the atoms from the gas": -0.01}, "gap_eV": {"r²SCAN+rVV10": 2.63, "HSE06-D3(BJ)": 3.78}, "dipole_e_Å": -0.32, "other_bonds_since_the_reactants": "Ti97–Cl111 formed"}, {"state": "the path's start", "is": "a minimum", "energy_eV": -0.21, "lengths_Å": {"Ti91–Cl111": 2.63, "Cl111–H112": 1.29, "O100–H112": 2.64, "Ti91–O100": 1.74}, "other_bonds_since_the_reactants": "Ti97–Cl109 formed, and Ti91–Cl109 and Ti97–O107 parted"}, {"state": "the saddle", "is": "a saddle", "energy_eV": -0.01, "lengths_Å": {"Ti91–Cl111": 2.66, "Cl111–H112": 1.37, "O100–H112": 1.56, "Ti91–O100": 1.82}, "angles_deg": {"H112–Cl111–Ti91": 59, "O100–Ti91–Cl111": 74}, "imaginary_wavenumber_per_cm": 206, "stiff_vibrations_per_cm": [1941], "bonded_neighbours_Å": {"Ti91": "O100 1.82, O73 1.88, O82 1.91, O88 1.93, O101 2.48, Cl111 2.66", "O100": "Ti91 1.82, Ti93 2.00", "Cl111": "H112 1.37, Ti91 2.66", "H112": "Cl111 1.37"}, "bader_charges_e": {"Ti91": 2.3, "O100": -1.14, "Cl111": -0.45, "H112": 0.43, "sum over the atoms from the gas": -0.01}, "gap_eV": {"r²SCAN+rVV10": 2.28, "HSE06-D3(BJ)": 3.35}, "dipole_e_Å": -0.53, "other_bonds_since_the_reactants": "Ti91–O101 and Ti97–Cl109 formed, and Ti91–Cl109 and Ti97–O107 parted"}, {"state": "the path's end", "is": "a minimum", "energy_eV": -0.76, "lengths_Å": {"Ti91–Cl111": 2.3, "Cl111–H112": 2.23, "O100–H112": 0.97, "Ti91–O100": 2.12}, "stiff_vibrations_per_cm": [3629], "bonded_neighbours_Å": {"Ti91": "O82 1.89, O88 1.95, O73 2.01, O101 2.10, O100 2.12, Cl111 2.30", "O100": "H112 0.97, Ti93 2.00, Ti91 2.12", "Cl111": "Ti91 2.30", "H112": "O100 0.97"}, "bader_charges_e": {"Ti91": 2.33, "O100": -1.24, "Cl111": -0.59, "H112": 0.61, "sum over the atoms from the gas": 0.02}, "gap_eV": {"r²SCAN+rVV10": 2.24, "HSE06-D3(BJ)": 3.3}, "dipole_e_Å": -0.66, "other_bonds_since_the_reactants": "Ti91–O101 and Ti97–Cl109 formed, and Ti91–Cl109 and Ti97–O107 parted"}]}, "structures": {"about": "Positions in Å of the reacting groups and the atoms that hold them, with the vacuum along +z. The minima and saddles are r²SCAN+rVV10's. The slab is periodic in its plane, so two bonded atoms may be printed a cell apart.", "the path's start": "O73 11.29 1.63 11.70; O82 13.12 2.01 13.29; O88 9.45 1.96 13.34; Ti91 11.29 1.53 13.59; Ti93 11.33 -1.90 13.52; O100 11.30 -0.11 14.19; O101 10.84 4.75 14.73; Cl111 11.35 2.35 16.08; H112 11.39 1.14 16.51", "the saddle": "O73 11.29 1.73 11.74; O82 13.15 2.01 13.29; O88 9.40 1.94 13.34; Ti91 11.29 1.69 13.63; Ti93 11.33 -1.96 13.51; O100 11.29 -0.06 14.12; O101 11.04 4.09 14.20; Cl111 11.42 1.69 16.28; H112 11.37 0.52 15.57", "the path's end": "O73 11.29 1.78 11.78; O82 13.13 2.04 13.32; O88 9.41 1.90 13.36; Ti91 11.30 1.96 13.79; Ti93 11.32 -2.00 13.48; O100 11.28 -0.13 14.19; O101 10.98 4.02 14.04; Cl111 11.47 1.98 16.08; H112 11.38 -0.05 15.15"}, "notes_on_the_results": {"doubts": ["By the path's end, Ti91–Cl109 parted too. The search didn't ask for that, and the energies include it.", "One of the adsorbed forms that were tried reacted as DFT relaxed it, by this step or another, so there may be a way with no barrier.", "By the path's start O107 and Cl109 have already moved by over 1 Å, with Ti97–Cl109 formed, and Ti91–Cl109 and Ti97–O107 parted. No saddle was located for that, and one may lie higher."]}, "run_times": ["search for the lowest product with the learned potential PET-MAD and D3(BJ), 2 runs (110 to 112 atoms): 469 to 518 s each on 16 vCPUs (AMD EPYC).", "r²SCAN+rVV10 relaxation in our DFT code, with the learned potential PET-MAD choosing the steps, 9 runs (108 to 112 atoms): 76 to 604 s each on 16 vCPUs (AMD EPYC, AMD EPYC 9755, Intel Xeon).", "r²SCAN+rVV10 single point in our DFT code, with a search for lower electronic states, 12 runs (108 to 112 atoms): 247 to 999 s each on 16 vCPUs (AMD EPYC, AMD EPYC 9755, Intel Xeon, Intel Xeon 6975P-C).", "r²SCAN+rVV10 relaxation of a molecule in our DFT code, with the learned potential PET-MAD choosing the steps (2 atoms): 11 s on 8 vCPUs (AMD EPYC).", "r²SCAN+rVV10 single point of a molecule in our DFT code, with a search for lower electronic states (2 atoms): 15 s on 8 vCPUs (AMD EPYC).", "relaxations with the learned potential PET-MAD and D3(BJ) (110 atoms): 371 s on 8 vCPUs (AMD EPYC).", "search for the step's paths with the learned potential PET-MAD and D3(BJ) (112 atoms): 2,815 s on 16 vCPUs (AMD EPYC).", "starts for a second search with the learned potential PET-MAD and D3(BJ) (112 atoms): 569 s on 8 vCPUs (AMD EPYC).", "searches for saddles and their ends with a learned potential, and not DFT (112 atoms): 51 s on one shared H100.", "r²SCAN+rVV10 search for saddles and their ends in our DFT code, with the learned potential PET-MAD choosing the steps (112 atoms): 599 s on 16 vCPUs (AMD EPYC).", "rev-vdW-DF2 single point of a molecule in our DFT code, with a search for lower electronic states (2 atoms): 12 s on 8 vCPUs (AMD EPYC).", "RPBE single point of a molecule in our DFT code, with a search for lower electronic states (2 atoms): 6 s on 8 vCPUs (AMD EPYC).", "HSE06-D3(BJ) single point of a molecule in our DFT code, with a search for lower electronic states (2 atoms): 14 s on 8 vCPUs (AMD EPYC).", "ωB97M-V single point of a molecule in our DFT code, with a search for lower electronic states (2 atoms): 33 s on 8 vCPUs (AMD EPYC).", "rev-vdW-DF2 single point in our DFT code, with a search for lower electronic states (110 atoms): 206 s on 16 vCPUs (Intel Xeon).", "RPBE single point in our DFT code, with a search for lower electronic states (110 atoms): 121 s on 16 vCPUs (Intel Xeon).", "HSE06-D3(BJ) single point in our DFT code, with a search for lower electronic states (110 atoms): 37 s on one H100.", "ωB97M-V single point in our DFT code, with a search for lower electronic states (110 atoms): 88 s on one H100.", "rev-vdW-DF2 single points on 3 structures in our DFT code, with a search for lower electronic states (112 atoms): 797 s on 16 vCPUs (AMD EPYC 9755).", "RPBE single points on 3 structures in our DFT code, with a search for lower electronic states (112 atoms): 862 s on 16 vCPUs (AMD EPYC 9755).", "HSE06-D3(BJ) single points on 3 structures in our DFT code, with a search for lower electronic states (112 atoms): 102 s on one H100.", "ωB97M-V single points on 3 structures in our DFT code, with a search for lower electronic states (112 atoms): 240 s on one H100.", "r²SCAN+rVV10 force constants by finite differences in our DFT code, 4 runs (110 to 112 atoms): 1,271 to 2,039 s each on 16 vCPUs (AMD EPYC 9755, Intel Xeon, Intel Xeon 6975P-C).", "r²SCAN+rVV10 force constants by finite differences in our DFT code (2 atoms): 27 s on 8 vCPUs (AMD EPYC)."]}